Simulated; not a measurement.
{"formula": "ErCuSb2", "space_group": "P4/nmm", "property": "optical response and colour of a metal", "method": {"name": "r²SCAN", "program": "our DFT code", "known_error": "In our tests on 21 metals, its reflectance near 633 nm missed the measured one by 4 percentage points in the median, but by 19 to 28 in copper, TiN and AuAl₂, and in an earlier test by 38 in VN."}, "notes": ["The spectrum is that of independent particles, without local fields or spin–orbit coupling. The free electrons' damping isn't calculated, but taken as 0.1 eV. The transitions between bands are smeared by 0.1 eV, and their lifetimes, which would smooth peaks and dips, are left out.", "A reflectance is a flat surface's at normal incidence, and the colour is that of its mirror reflection in daylight. They and ε are means over polarisations. The film is free-standing and has that mean ε, and the sunlight is AM1.5G. The sphere is far smaller than the wavelength, and a value for a range is a mean over photon energy. The dip is the lowest clear local minimum from 390 to 750 nm, and its place is only rough.", "r²SCAN puts the filled d bands of Cu too high, so any transitions from them begin too low, in a true metal by some tenths of an eV. The 4f electrons of Er are held in the core, so every transition from or to them is missing.", "The lowest plasmon is taken as the first energy at which ε₁ rises through zero with an ε₂ under 2, or under 5 if that zero is sharp. The strongest peak of energy loss can lie far higher. Over 8 eV ε₁ often grazes zero, so the plasmon can be many eV wide, and another zero could have counted. Its energy hasn't been tested against measurement.", "The remaining notes are on the crystal's structure and ground state.", "Er is calculated as trivalent, with its 4f electrons held in the core, so their moment and levels are left out. Its PAW file is pslibrary's, regenerated with an added f projector that was set by agreement with VASP.", "The ground state's values with spin–orbit coupling are our DFT code's without it, plus the changes that VASP finds in r²SCAN, since our DFT code can't add it with our PAW files that hold 4f electrons in the core."], "structure": {"origin_choice": 2, "cell": {"a": 4.236, "c": 9.958}, "sites": [["Er", "2c", 0.25, 0.25, 0.2519], ["Cu", "2a", 0.75, 0.25, 0], ["Sb", "2b", 0.75, 0.25, 0.5], ["Sb", "2c", 0.25, 0.25, 0.8394]], "relaxed_in": "r²SCAN", "starting_structure": "a calculated one from the Materials Project"}, "values": {"unscreened_plasma_energy_of_free_electrons_eV": 5.09, "least_unscreened_plasma_energy_over_polarisations_eV": 2.4, "polarisation_of_plasmon_and_onset": "across c", "lowest_plasmon_eV": 15.49, "interband_onset_eV": null, "reflectance_percent": {"450 nm": 48, "550 nm": 48, "633 nm": 49, "650 nm": 49}, "permittivity_at_633_nm": {"ε1": 5.4, "ε2": 17}, "dip_in_reflectance": {"wavelength_nm": 480, "reflectance_percent": 47}, "interband_ε2": {"0.5 eV": 21, "0.75 eV": 19, "1 eV": 17, "1.25 eV": 15, "1.5 eV": 16, "2 eV": 16, "3 eV": 20, "5 eV": 8.7}, "colour_CIELAB": {"L*": 75, "a*": 1, "b*": 0, "C*": 1}, "sunlight_absorbed_by_an_opaque_piece_percent": 45, "daylight_through_a_10_nm_film_percent": 26, "width_of_hyperbolic_range_eV": 0.0, "absorption_of_a_small_sphere_in_water_um2_per_um3": {"400 to 700 nm": 13, "700 to 1350 nm": 6.0}, "mean_interband_ε2_from_800_to_2500_nm": 17}, "ground_state": {"method": "r²SCAN", "program": "our DFT code", "energy_above_hull_meV_per_atom": 9, "magnetic_order_without_4f_moments": "none"}, "notes_on_the_results": {"notes": ["The free electrons' plasma energy is 5.09 eV (6.0 across c and 2.4 along c). The plasmon is given for light polarised across c, where the crystal conducts best. That polarisation's ε₁ first rises through zero at 1.92 eV, but with an ε₂ of 16 that is too damped to count as a plasmon. The lowest zero that is sharp, or has little loss, is the plasmon at 15.49 eV.", "Up to 8 eV, the mean ε₂ of the transitions between bands has a local peak of 20 at 3.0 eV. For light polarised across c, the ε₂ of the transitions between bands is already over 1 at 0.3 eV, the lowest energy that is looked at, so no onset is given. A clear window, in which it stays under 1 just above the plasmon, is looked for only where the plasmon lies under 5 eV.", "At 633 nm, depending on the polarisation, it reflects 50% across c and 47% along c, a contrast of 3 points.", "The absorption of a small sphere of it in water has no strong, clear peak between 0.5 and 5 eV, but rises to 61 μm² per μm³ by 5 eV. The sphere's plasmon needs ε₁ near −3.5 and a small ε₂.", "From 0.49 eV to 1.91 eV, ε₁ is negative for one polarisation and positive for another, and that is the widest of several such stretches. But to count as hyperbolic it has to be larger in size than ε₂ in both, and no such range is 0.05 eV wide. Within that stretch it comes nearest at 0.96 eV, where ε is −28 + 23i across c and 14 + 14i along c.", "The remaining notes are on the crystal's structure and ground state.", "An estimate puts this formula's other structure higher. It rests on a stored DFT result in VASP's r²SCAN, shifted by a fit to the scale of our DFT code's r²SCAN. Only the shift depends on a structure that a learned potential relaxed."]}, "run_times": {"this_property": ["Our DFT code, r²SCAN single point with independent-particle optics (8 atoms, 300 k-points, 61 empty bands): 34 min on 4 vCPUs (AMD EPYC)."]}}